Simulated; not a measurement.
{"series": "Fluorite oxides with 2 Ba on cation sites and 2 anion vacancies, in a cell of 32 formula units, as a (111) film at +2% strain", "what_changes": "the host", "about": "These values are gathered from the members' own records, and the series may have further members that aren't given here. A pair of members is compared in the methods that have both. The methods disagree on it if two put it in opposite orders, each by more than any stated margin, and it's otherwise too close to tell if one is within that margin. Signs are counted likewise. A percentage is null where the mean size is within the margin. Agreement between methods doesn't show that they're right.", "quantities": [{"quantity": "the monoclinic (P2₁/c) phase's energy over that of the polar phase in the film's named orientation, in meV per formula unit", "methods_and_checks": ["DFT, from structures that the learned potential PET-MAD proposed. Each semilocal functional has its own relaxations, and any other method is a single point on those of r²SCAN+rVV10. A film is a bulk cell, strained from its own composition's stress-free polar phase. This phase takes its lowest orientation on that plane in r²SCAN+rVV10, while the polar one that it's set against isn't turned. The other methods mostly keep that orientation, which needn't be their lowest. The nearest checks against measurements follow, for r²SCAN+rVV10. The tetragonal phase's energy over the monoclinic's at 0 K, against the heats of that change in hot HfO2 and ZrO2: 28% too high on 2 values (mark 30%); the change is 98% off. This missed our marks. Whether the dopants with which one lab found a high remanent polarisation (Y, La, Sr, Ba, Nd, Sm and Er) favour polar over monoclinic HfO2, at 6.25%, more than those with a low one (Al, Ga, In, Mg, Co and Ni): 42 of 42 pairs go the right way. This met our marks. The order within either group wasn't tested. Which way HfO2's phases move with more Y, Sr, Ba, Mg or Ce, against experiment: 5 of 6 go the right way. This met our marks. The wrong one is Mg's."], "members": [{"member": "Hf0.5Zr0.5O2", "note": "Its own record lists a doubt. The cell that is listed as the polar phase is strongly distorted, and lies 27% of the way to the tetragonal phase.", "r²SCAN": -6.3, "PBEsol": -7.7, "LDA": -0.9, "HSE06": -0.9}, {"member": "HfO2", "note": "Its own record lists a doubt. The cell that is listed as the monoclinic phase is strongly distorted, and lies 31% of the way to the polar phase.", "r²SCAN": 10.3, "PBEsol": 24.6, "LDA": 47.6, "HSE06": -0.9}, {"member": "ZrO2", "note": "Its own record lists a doubt. The cell that is listed as the polar phase is strongly distorted, and lies 31% of the way to the tetragonal phase.", "r²SCAN": -3.9, "PBEsol": -5.5, "LDA": 1.3, "HSE06": -1.8}]}, {"quantity": "the tetragonal (P4₂/nmc) phase's energy over that of the polar phase in the film's named orientation, in meV per formula unit", "methods_and_checks": ["DFT, from structures that the learned potential PET-MAD proposed. Each semilocal functional has its own relaxations, and any other method is a single point on those of r²SCAN+rVV10. A film is a bulk cell, strained from its own composition's stress-free polar phase. This phase takes its lowest orientation on that plane in r²SCAN+rVV10, while the polar one that it's set against isn't turned. The other methods mostly keep that orientation, which needn't be their lowest. The nearest checks against measurements follow, for r²SCAN+rVV10. The tetragonal phase's energy over the monoclinic's at 0 K, against the heats of that change in hot HfO2 and ZrO2: 28% too high on 2 values (mark 30%); the change is 98% off. This missed our marks. Whether the dopants with which one lab found a high remanent polarisation (Y, La, Sr, Ba, Nd, Sm and Er) favour polar over monoclinic HfO2, at 6.25%, more than those with a low one (Al, Ga, In, Mg, Co and Ni): 42 of 42 pairs go the right way. This met our marks. The order within either group wasn't tested. Which way HfO2's phases move with more Y, Sr, Ba, Mg or Ce, against experiment: 5 of 6 go the right way. This met our marks. The wrong one is Mg's."], "members": [{"member": "Hf0.5Zr0.5O2", "note": "Its own record lists a doubt. The cell that is listed as the polar phase is strongly distorted, and lies 27% of the way to the tetragonal phase. The cell that is listed as tetragonal is so only on average. It has distorted with the cell's own period, and only 31% of the Hf and Zr that could have eight bonds keep them. An undistorted tetragonal phase would lie higher.", "r²SCAN": 12.2, "PBEsol": 9.2, "LDA": 6.1, "HSE06": 7.0}, {"member": "HfO2", "note": "Its own record lists a doubt. The cell that is listed as tetragonal is so only on average. It has distorted with the cell's own period, and only 18% of the Hf and Zr that could have eight bonds keep them. An undistorted tetragonal phase would lie higher.", "r²SCAN": 10.5, "PBEsol": 7.9, "LDA": 8.3}, {"member": "ZrO2", "note": "Its own record lists a doubt. The cell that is listed as the polar phase is strongly distorted, and lies 31% of the way to the tetragonal phase. The cell that is listed as tetragonal is so only on average. It has distorted with the cell's own period, and only 44% of the Hf and Zr that could have eight bonds keep them. An undistorted tetragonal phase would lie higher.", "r²SCAN": -8.2, "LDA": -20.0, "HSE06": -8.6}]}, {"quantity": "the best-oriented polar phase's energy over that of the polar phase in the film's named orientation, in meV per formula unit", "methods_and_checks": ["DFT, from structures that the learned potential PET-MAD proposed. Each semilocal functional has its own relaxations, and any other method is a single point on those of r²SCAN+rVV10. A film is a bulk cell, strained from its own composition's stress-free polar phase. This phase takes its lowest orientation on that plane in r²SCAN+rVV10, while the polar one that it's set against isn't turned. The other methods mostly keep that orientation, which needn't be their lowest. The nearest checks against measurements follow, for r²SCAN+rVV10. The tetragonal phase's energy over the monoclinic's at 0 K, against the heats of that change in hot HfO2 and ZrO2: 28% too high on 2 values (mark 30%); the change is 98% off. This missed our marks. Whether the dopants with which one lab found a high remanent polarisation (Y, La, Sr, Ba, Nd, Sm and Er) favour polar over monoclinic HfO2, at 6.25%, more than those with a low one (Al, Ga, In, Mg, Co and Ni): 42 of 42 pairs go the right way. This met our marks. The order within either group wasn't tested. Which way HfO2's phases move with more Y, Sr, Ba, Mg or Ce, against experiment: 5 of 6 go the right way. This met our marks. The wrong one is Mg's."], "members": [{"member": "Hf0.5Zr0.5O2", "note": "Its own record lists a doubt. The cell that is listed as the polar phase is strongly distorted, and lies 27% of the way to the tetragonal phase. The cell that is listed as the best-oriented polar phase is strongly distorted, and lies 27% of the way to the tetragonal phase.", "r²SCAN+rVV10": 0.0, "r²SCAN": 0.0, "PBEsol": 0.0, "LDA": 0.0, "HSE06": 0.0}, {"member": "HfO2", "r²SCAN+rVV10": 0.0, "r²SCAN": 0.0, "PBEsol": 0.0, "LDA": 0.0, "HSE06": 0.0}, {"member": "ZrO2", "note": "Its own record lists a doubt. The cell that is listed as the polar phase is strongly distorted, and lies 31% of the way to the tetragonal phase. The cell that is listed as the best-oriented polar phase is strongly distorted, and lies 31% of the way to the tetragonal phase.", "r²SCAN+rVV10": 0.0, "r²SCAN": 0.0, "PBEsol": 0.0, "LDA": 0.0, "HSE06": 0.0}], "agreement": {"margin": 2.0, "all methods": {"on_each_member's_sign": {"agree": 0, "disagree": 0, "too_close_to_tell": 3}, "on_each_pair's_order": {"agree": 0, "disagree": 0, "too_close_to_tell": 3}}, "r²SCAN against r²SCAN+rVV10": {"on_each_member's_sign": {"agree": 0, "disagree": 0, "too_close_to_tell": 3}, "on_each_pair's_order": {"agree": 0, "disagree": 0, "too_close_to_tell": 3}, "mean_difference": 0.0, "mean_absolute_difference_as_percent_of_the_mean_size": null, "mean_absolute_difference_in_changes_between_members_as_percent_of_their_mean_size": null}, "PBEsol against r²SCAN+rVV10": {"on_each_member's_sign": {"agree": 0, "disagree": 0, "too_close_to_tell": 3}, "on_each_pair's_order": {"agree": 0, "disagree": 0, "too_close_to_tell": 3}, "mean_difference": 0.0, "mean_absolute_difference_as_percent_of_the_mean_size": null, "mean_absolute_difference_in_changes_between_members_as_percent_of_their_mean_size": null}, "LDA against r²SCAN+rVV10": {"on_each_member's_sign": {"agree": 0, "disagree": 0, "too_close_to_tell": 3}, "on_each_pair's_order": {"agree": 0, "disagree": 0, "too_close_to_tell": 3}, "mean_difference": 0.0, "mean_absolute_difference_as_percent_of_the_mean_size": null, "mean_absolute_difference_in_changes_between_members_as_percent_of_their_mean_size": null}, "HSE06 against r²SCAN+rVV10": {"on_each_member's_sign": {"agree": 0, "disagree": 0, "too_close_to_tell": 3}, "on_each_pair's_order": {"agree": 0, "disagree": 0, "too_close_to_tell": 3}, "mean_difference": 0.0, "mean_absolute_difference_as_percent_of_the_mean_size": null, "mean_absolute_difference_in_changes_between_members_as_percent_of_their_mean_size": null}}}, {"quantity": "the polar phase's gap, in eV", "methods_and_checks": ["DFT, from structures that the learned potential PET-MAD proposed. Each semilocal functional has its own relaxations, and any other method is a single point on those of r²SCAN+rVV10. A film is a bulk cell, strained from its own composition's stress-free polar phase. The gap counts a defect's level. The nearest checks against measurements follow. The HSE06 gap, against a film of Hf0.5Zr0.5O2: 6% too high on 1 value (mark 10%). This met our marks."], "members": [{"member": "Hf0.5Zr0.5O2", "note": "Its own record lists a doubt. The cell that is listed as the polar phase is strongly distorted, and lies 27% of the way to the tetragonal phase.", "r²SCAN+rVV10": 4.17, "r²SCAN": 4.2, "PBEsol": 3.72, "LDA": 3.72, "HSE06": 5.27}, {"member": "HfO2", "r²SCAN+rVV10": 4.44, "r²SCAN": 4.48, "PBEsol": 3.95, "LDA": 3.97, "HSE06": 5.54}, {"member": "ZrO2", "note": "Its own record lists a doubt. The cell that is listed as the polar phase is strongly distorted, and lies 31% of the way to the tetragonal phase.", "r²SCAN+rVV10": 4.11, "r²SCAN": 4.11, "PBEsol": 3.61, "LDA": 3.6, "HSE06": 5.21}], "agreement": {"margin": 0.03, "all methods": {"on_each_member's_sign": {"agree": 3, "disagree": 0}, "on_each_pair's_order": {"agree": 3, "disagree": 0}}, "r²SCAN against r²SCAN+rVV10": {"on_each_member's_sign": {"agree": 3, "disagree": 0}, "on_each_pair's_order": {"agree": 3, "disagree": 0}, "mean_difference": 0.0233, "mean_absolute_difference_as_percent_of_the_mean_size": 0.6, "mean_absolute_difference_in_changes_between_members_as_percent_of_their_mean_size": 12.1}, "PBEsol against r²SCAN+rVV10": {"on_each_member's_sign": {"agree": 3, "disagree": 0}, "on_each_pair's_order": {"agree": 3, "disagree": 0}, "mean_difference": -0.48, "mean_absolute_difference_as_percent_of_the_mean_size": 11.3, "mean_absolute_difference_in_changes_between_members_as_percent_of_their_mean_size": 15.2}, "LDA against r²SCAN+rVV10": {"on_each_member's_sign": {"agree": 3, "disagree": 0}, "on_each_pair's_order": {"agree": 3, "disagree": 0}, "mean_difference": -0.477, "mean_absolute_difference_as_percent_of_the_mean_size": 11.2, "mean_absolute_difference_in_changes_between_members_as_percent_of_their_mean_size": 18.2}, "HSE06 against r²SCAN+rVV10": {"on_each_member's_sign": {"agree": 3, "disagree": 0}, "on_each_pair's_order": {"agree": 3, "disagree": 0}, "mean_difference": 1.1, "mean_absolute_difference_as_percent_of_the_mean_size": 25.9, "mean_absolute_difference_in_changes_between_members_as_percent_of_their_mean_size": 0.0}}}, {"quantity": "the barrier to uniform reversal across the cation planes, in meV per formula unit", "methods_and_checks": ["DFT, from structures that the learned potential PET-MAD proposed. Each semilocal functional has its own relaxations, and any other method is a single point on those of r²SCAN+rVV10. A film is a bulk cell, strained from its own composition's stress-free polar phase. A barrier is its top over the starting state, so it leaves out the larger climb from any lower structure on the way. Barriers have no measured values. The nearest checks against measurements follow, for r²SCAN+rVV10. The steepest slope of a uniform reversal's energy against its polarisation, on the route where it's least, against the coercive fields along c of (111) HfO2 films with Ce, Y or Zr: 7.7 times as large on 5 values (mark 50%). This missed our marks. Films switch by nuclei and moving walls."], "members": [{"member": "Hf0.5Zr0.5O2", "note": "Its own record lists a doubt. The cell that is listed as the polar phase is strongly distorted, and lies 27% of the way to the tetragonal phase.", "r²SCAN+rVV10": 137.2, "r²SCAN": 147.6, "PBEsol": 138.5, "LDA": 140.5, "HSE06": 158.6}, {"member": "HfO2", "r²SCAN+rVV10": 148.0, "r²SCAN": 158.6, "PBEsol": 148.6, "LDA": 149.1, "HSE06": 167.9}, {"member": "ZrO2", "note": "Its own record lists a doubt. The cell that is listed as the polar phase is strongly distorted, and lies 31% of the way to the tetragonal phase.", "r²SCAN+rVV10": 129.4, "r²SCAN": 140.9, "PBEsol": 134.4, "LDA": 137.5, "HSE06": 154.8}], "agreement": {"margin": 2.0, "all methods": {"on_each_member's_sign": {"agree": 3, "disagree": 0}, "on_each_pair's_order": {"agree": 3, "disagree": 0}}, "r²SCAN against r²SCAN+rVV10": {"on_each_member's_sign": {"agree": 3, "disagree": 0}, "on_each_pair's_order": {"agree": 3, "disagree": 0}, "mean_difference": 10.8, "mean_absolute_difference_as_percent_of_the_mean_size": 7.8, "mean_absolute_difference_in_changes_between_members_as_percent_of_their_mean_size": 5.9}, "PBEsol against r²SCAN+rVV10": {"on_each_member's_sign": {"agree": 3, "disagree": 0}, "on_each_pair's_order": {"agree": 3, "disagree": 0}, "mean_difference": 2.3, "mean_absolute_difference_as_percent_of_the_mean_size": 1.7, "mean_absolute_difference_in_changes_between_members_as_percent_of_their_mean_size": 23.7}, "LDA against r²SCAN+rVV10": {"on_each_member's_sign": {"agree": 3, "disagree": 0}, "on_each_pair's_order": {"agree": 3, "disagree": 0}, "mean_difference": 4.17, "mean_absolute_difference_as_percent_of_the_mean_size": 3.0, "mean_absolute_difference_in_changes_between_members_as_percent_of_their_mean_size": 37.6}, "HSE06 against r²SCAN+rVV10": {"on_each_member's_sign": {"agree": 3, "disagree": 0}, "on_each_pair's_order": {"agree": 3, "disagree": 0}, "mean_difference": 22.2, "mean_absolute_difference_as_percent_of_the_mean_size": 16.1, "mean_absolute_difference_in_changes_between_members_as_percent_of_their_mean_size": 29.6}}}, {"quantity": "the barrier on the lowest free path found, in meV per formula unit", "methods_and_checks": ["DFT, from structures that the learned potential PET-MAD proposed. Each semilocal functional has its own relaxations, and any other method is a single point on those of r²SCAN+rVV10. A film is a bulk cell, strained from its own composition's stress-free polar phase. A barrier is its top over the starting state, so it leaves out the larger climb from any lower structure on the way. On a free path the rows of atoms needn't reverse in step, so its barrier depends on the cell's size. The main method is r²SCAN+rVV10. The other methods have only the saddle that is highest in the main one. Barriers have no measured values. The nearest checks against measurements follow, for r²SCAN+rVV10. The steepest slope of a uniform reversal's energy against its polarisation, on the route where it's least, against the coercive fields along c of (111) HfO2 films with Ce, Y or Zr: 7.7 times as large on 5 values (mark 50%). This missed our marks. Films switch by nuclei and moving walls."]}, {"quantity": "the polarisation that reverses across the cation planes, in μC/cm²", "methods_and_checks": ["DFT, from structures that the learned potential PET-MAD proposed. Each semilocal functional has its own relaxations, and any other method is a single point on those of r²SCAN+rVV10. A film is a bulk cell, strained from its own composition's stress-free polar phase. The nearest checks against measurements follow, for r²SCAN+rVV10. The polarisation by the tetragonal route, against spontaneous ones inferred from Y-doped HfO2 films: 12% off on 3 values (mark 20%). This met our marks. That polarisation, against √3 times the remanent one of (111) HfO2 films with Ce, Y or Zr: 2.1 times as large on 5 values (mark 20%); the changes are 46% off; 2 of 2 go the right way. This missed our marks. A remanent value counts only the part of a film that is polar and switches."], "members": [{"member": "Hf0.5Zr0.5O2", "note": "Its own record lists a doubt. The cell that is listed as the polar phase is strongly distorted, and lies 27% of the way to the tetragonal phase.", "r²SCAN+rVV10": 70.2, "r²SCAN": 72.7, "PBEsol": 71.2, "LDA": 70.6}, {"member": "HfO2", "r²SCAN+rVV10": 70.5, "r²SCAN": 72.8, "PBEsol": 71.5, "LDA": 71.0}, {"member": "ZrO2", "note": "Its own record lists a doubt. The cell that is listed as the polar phase is strongly distorted, and lies 31% of the way to the tetragonal phase.", "r²SCAN+rVV10": 72.2, "r²SCAN": 75.7, "PBEsol": 75.3, "LDA": 75.7}], "agreement": {"margin": 0.3, "all methods": {"on_each_member's_sign": {"agree": 3, "disagree": 0}, "on_each_pair's_order": {"agree": 2, "disagree": 0, "too_close_to_tell": 1}}, "r²SCAN against r²SCAN+rVV10": {"on_each_member's_sign": {"agree": 3, "disagree": 0}, "on_each_pair's_order": {"agree": 2, "disagree": 0, "too_close_to_tell": 1}, "mean_difference": 2.77, "mean_absolute_difference_as_percent_of_the_mean_size": 3.9, "mean_absolute_difference_in_changes_between_members_as_percent_of_their_mean_size": 60.0}, "PBEsol against r²SCAN+rVV10": {"on_each_member's_sign": {"agree": 3, "disagree": 0}, "on_each_pair's_order": {"agree": 2, "disagree": 0, "too_close_to_tell": 1}, "mean_difference": 1.7, "mean_absolute_difference_as_percent_of_the_mean_size": 2.4, "mean_absolute_difference_in_changes_between_members_as_percent_of_their_mean_size": 105.0}, "LDA against r²SCAN+rVV10": {"on_each_member's_sign": {"agree": 3, "disagree": 0}, "on_each_pair's_order": {"agree": 2, "disagree": 0, "too_close_to_tell": 1}, "mean_difference": 1.47, "mean_absolute_difference_as_percent_of_the_mean_size": 2.1, "mean_absolute_difference_in_changes_between_members_as_percent_of_their_mean_size": 155.0}}}]}